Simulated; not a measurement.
{"fragment": "H", "formula": "H", "covered_by": "O*, 12 in the cell, or 10.4 a nm²", "face": "NiSi(111)", "about": "Part of a network of reactions for the thermal atomic layer deposition of NiSi on itself. The slab was cut from the crystal at rev-vdW-DF2's lattice (a = 5.156, b = 3.364, c = 5.600 Å), and is 8.2 Å thick, with its lowest 57% of atoms held and Ni and Si outermost. In rev-vdW-DF2 it had the lowest surface energy, by only 1 to 3%, of 39 endings of 9 low-index faces that aren't polar, each in its smallest cell, at chemical potentials midway between those of the film's equilibria with its two neighbouring solids. In rev-vdW-DF2's tests of this slab with Cl, CO and an adatom, a finer k-mesh than the energies' moved an energy of adsorption by up to 0.01 eV (0.8%), a wider cell (where the site was the same) by 0.009 eV (0.7%), and more held layers by 0.03 eV (2.3%), where the percentages are of those energies' mean size.", "method": "Plane-wave PAW DFT in our DFT code. rev-vdW-DF2 made the structures and vibrations, from starts that learned potentials proposed, and r²SCAN+rVV10, optB88-vdW and RPBE are single points on those structures. optB88-vdW is close kin to rev-vdW-DF2, so their agreement shows little. RPBE has no dispersion, so it binds large fragments too weakly, to the slab and to each other. A star marks what is adsorbed. Energies are electronic, with no zero-point energy unless they say so. PET-MAD ran with D3 dispersion. The slab is Ni42Si48, with its lowest 51 atoms held, in a cell of 1.16 nm² by 22.5 Å, with a dipole correction. Its k-mesh is 2×2 shifted for structures and 3×3 shifted for energies, which are extrapolated from a Gaussian smearing of 0.2 eV. Each energy had a search for lower electronic states. rev-vdW-DF2's also tested for a magnet, and the other methods have spin only where it found one. In a bond or a structure the slab's atoms are marked (s) and the layer's (l), and z is from the slab's highest atom under the layer alone. Atoms count as bonded within 1.22 times the sum of their covalent radii plus 0.1 Å, and hollows of different stacking aren't told apart. Wavenumbers are with the slab held still, so by the reduced mass the stretch of a bond to one of its atoms is too low, by up to about half where that atom is much the lighter. The layer is held still too, so the stretch of a heavy atom's bond to one of its light atoms can be several times too low. The layer's copies are spectators, and whatever the equation names is added to them. Every structure has that same count, which stay whole on the slab but are arranged anew, and its energy is taken against the layer alone, as its own search arranged it, which needn't be the lowest way. What is added can squeeze the spectators into the rest of a small cell, which can cost more than on a wide face at this coverage. Only a metal atom that is added, bare or in a complex, may bond to spectators, and not if one of its ligands is their like. Any other bond to one counts as another species, and so as another step. Whether such a layer would form, or last at a process's temperature, isn't tested here.", "the_layer_alone_in_rev-vdW-DF2": {"copies_by_their_bonds": {"O to 2 Si": 9, "O to 2 Ni and 1 Si": 1, "O to 1 Ni and 2 Si": 1, "O to 1 Ni and 1 Si": 1}, "it_rebuilds_the_face": "It moves atoms of the slab by up to about 1.8 Å."}, "known_errors": ["Against 9 binding energies of H, O and small molecules on Ru, Rh and Ir, derived from measurements, the mean absolute error was 0.33 eV (29% of the mean size) in rev-vdW-DF2, 0.49 (43%) in r²SCAN+rVV10, 0.33 (29%) in optB88-vdW and 0.29 (25%) in RPBE. In rev-vdW-DF2, all of them were too strong. RPBE's error is mostly that of NH₃ and two alkanes, which it binds too weakly or not at all. In rev-vdW-DF2, 7 differences between them of over 0.2 eV (0.61 on average) were 25% off, and 100% had the right sign. So rev-vdW-DF2 missed our pass mark (0.2 eV and 25%, with differences under 50% off and 85% right in sign). Trends between faces are barely tested. No measured case had a halogen, a precursor or a large ligand, or was on Mo or a compound.", "That check is of clean faces. Among spectators only two values were checked, water's binding among O on Ru and CO's barrier to burning among O on Rh (with 0.44 of a layer, against the measured 0.5), and the mean absolute error was 0.18 eV (20% of the mean size) in rev-vdW-DF2, 0.33 (37%) in r²SCAN+rVV10, 0.18 (21%) in optB88-vdW and 0.27 (30%) in RPBE. These are too few for a pass.", "A lower arrangement may exist. A fragment that is no step's reactant has seldom had such a start.", "Of 161 random states and tops on covered faces, a search twice as long from another seed found one lower by over 0.1 eV for 29 (18%), by 1.12 eV at most, and only a higher one for 25. It found one for 1 of the 2 that had none.", "In 14 random cases with no spin in the narrower cells, VASP's r²SCAN+rVV10 gave the saddles' heights over their two ends within 0.008 eV of this program's on average (1.0% of their mean size), and 0.04 eV at worst."], "search": "The learned potential PET-MAD relaxed 62 starts, and then 32 changes to the lowest. Some were set aside, as it bonded to a spectator (4 starts); one of the slab's atoms left its site (1 start). Another learned potential relaxed the lowest again. DFT relaxed 2 of the proposed structures.", "reaction": "0.5 H2(g) → H*", "its_energy_eV": {"covered": {"r²SCAN+rVV10": -0.45, "optB88-vdW": -0.32, "RPBE": -0.17, "signs": "agree"}, "clean": {"rev-vdW-DF2": -0.61, "r²SCAN+rVV10": -0.74, "optB88-vdW": -0.61, "RPBE": -0.53}}, "rise_from_the_clean_face_eV": {"optB88-vdW": 0.29, "RPBE": 0.36, "signs": "agree"}, "in_rev-vdW-DF2": {"bonded": "H to 1 Ni and 1 Si", "bonded_on_the_clean_face": "H to 1 Si", "bonds_to_the_slab_Å": {"H1–Ni(s)": [1.65], "H1–Si(s)": [1.65]}, "bader_charge_e": -0.49, "work_function_eV": {"the_layer_alone": 5.71, "with_it": 5.77}, "wavenumbers_cm-1": "586 1190 1499", "to_the_nearest_spectators_Å": ["H1–O(l) 2.55", "H1–O(l) 2.64", "H1–O(l) 2.84"], "structure_Å": "H1 0.00 0.00 0.69; Ni(s) 0.25 -0.83 -0.71; Si(s) 0.06 1.34 -0.27; O(l) -0.23 2.53 0.90; O(l) 1.71 1.62 -0.50; O(l) 1.06 -2.51 -0.08"}, "notes_on_the_results": {"doubts": ["H*, with the layer, moves an atom of the slab by about 1.8 Å, so it doesn't simply lie on the face as that was cut."]}, "run_times": ["a search for a fragment's layers with the learned potential PET-MAD (111 atoms): 2,216 s on 16 vCPUs (AMD EPYC).", "anneals by molecular dynamics, and relaxations with a learned potential, and not DFT (102 atoms): 138 s on one shared H100.", "relaxations with a learned potential, and not DFT, 2 runs (102 to 103 atoms): 2 to 3 s each on one shared H100.", "rev-vdW-DF2 relaxation of a slab in our DFT code, 7 runs (102 to 103 atoms): 67 to 210 s each on 16 vCPUs (AMD EPYC, Intel Xeon).", "rev-vdW-DF2 single point on a slab in our DFT code, with a search for lower electronic states, 5 runs (102 to 103 atoms): 22 to 553 s each on 16 vCPUs (AMD EPYC, Intel Xeon).", "a search for a fragment's poses with the learned potential PET-MAD (91 atoms): 100 s on 16 vCPUs (AMD EPYC).", "a search for a fragment's poses among spectators with the learned potential PET-MAD (103 atoms): 1,073 s on 16 vCPUs (Intel Xeon).", "r²SCAN+rVV10 single point on a slab in our DFT code, with a search for lower electronic states, 3 runs (102 to 103 atoms): 195 to 317 s each on 16 vCPUs (AMD EPYC).", "optB88-vdW single point on a slab in our DFT code, with a search for lower electronic states, 3 runs (102 to 103 atoms): 46 to 85 s each on 16 vCPUs (AMD EPYC).", "RPBE single point on a slab in our DFT code, with a search for lower electronic states, 3 runs (102 to 103 atoms): 52 to 61 s each on 16 vCPUs (AMD EPYC, Intel Xeon).", "rev-vdW-DF2 force constants of an adsorbate by finite differences in our DFT code (103 atoms): 202 s on 16 vCPUs (Intel Xeon)."]}